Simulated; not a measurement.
{"film": "Ti5Si3", "face": "Ti₅Si₃(0001)", "precursor": "TiCl4", "co_reactants": ["SiCl4", "H2"], "about": "A calculated cycle of thermal atomic layer deposition (ALD), in growth on one face of the film itself, so it says nothing of nucleation on another material. Its values are calculated, and use a measurement only where they say so. The precursor and the process may never have been tried, and volatility wasn't calculated. * marks an adsorbed species, (g) a gas and (s) a solid. Formulas show which atoms are joined, and no multiple bonds.", "caveat": "In rev-vdW-DF2's tests of this slab with Cl, CO and an adatom, a finer k-mesh than the energies' moved an energy of adsorption by up to 0.005 eV (0.2%), and more held layers by 0.08 eV (3.8%), where the percentages are of those energies' mean size. The moments lie in the slab's held underside, and the calculated crystal has none. They vary by a few μB a cell with the method and the k-mesh, at little cost in energy. r²SCAN+rVV10 would make the clean slab a stronger magnet, and 10 meV an atom lower than without spin, but that state isn't used.", "series": ["Thermal ALD on Ti₅Si₃(0001) with SiCl4 and then H2, in which the metal's precursor changes", "Thermal ALD on Ti₅Si₃(0001) from TiCl4, in which the co-reactant changes", "Thermal ALD from TiCl4 and SiCl4 and then H2, in which the film or its face changes"], "conditions": "TiCl4 at 10 Pa for 2 s, then SiCl4 at 100 Pa for 10 s, then H2 at 100 Pa for 10 s, each followed by 5 s in vacuum.", "method": {"slab": "The slab was cut from the crystal at rev-vdW-DF2's lattice (a = 7.444, c = 5.105 Å), and is 7.7 Å thick, with its lowest 53% of atoms held and Si and Ti outermost. In rev-vdW-DF2 it had the lowest surface energy of 13 endings of 3 low-index faces that aren't polar, each in its smallest cell, at chemical potentials midway between those of the film's equilibria with its two neighbouring solids. It's a magnet in rev-vdW-DF2, with up to 0.3 μB on an atom, and the learned potentials that proposed its structures take no spin.", "dft": "Plane-wave PAW DFT in our DFT code. Each adsorbed fragment and each step was calculated alone on a slab about 11 to 14 Å wide. Learned potentials proposed poses and paths, and rev-vdW-DF2 gave the structures and the adsorbates' harmonic vibrations. r²SCAN+rVV10, optB88-vdW and RPBE are single points on those. optB88-vdW is close kin to rev-vdW-DF2, so their agreement shows little. RPBE has no dispersion, and can leave a molecule unbound on those structures, which acts as a false barrier to its landing, so its kinetics means little for bulky precursors. r²SCAN+rVV10 would make this slab a magnet, so for states with a moment it ran without spin, and rev-vdW-DF2's change with spin was added. ", "network": "The steps were listed by rule: the loss of each ligand, the scissions of small fragments, chosen transfers of H and of ligands, and the ways to volatile products. A step outside that list may be faster. A metal complex or silane that any of our cycles doses is taken only in the pose in which it lands, even where a step makes it on the face. Some have a form that is lower by 0.2 to about 2 eV, so such a step can be far too slow.", "rates": "Harmonic transition-state theory, on the adsorbates' own modes less a saddle's lowest, with those under 50 cm⁻¹ raised to that, and ideal gases with their full entropy. There's no tunnelling, and equivalent paths count once. Diffusion and a molecule's landing in its adsorbed state are assumed to have no barrier. An atom joins or leaves a solid, with no barrier, as a bare adatom. On a flat face a lone one usually lies well above the solid, so the last ligand may leave more easily at a real step or island. A metal atom can also do so with one of the face's O, as at a kink, and in a further run with one halogen. Either can give etching, which may or may not be real. Where DFT's layers of a compound film's own elements, or of Al or Zn, gather into islands, atoms also pass straight between those and the solids, which can speed etching as well as growth, though a step's values are a lone adatom's. Other atoms first have to leave theirs.", "simulation": "Our own mean-field rate equations, with 15 sites a nm² and nothing fitted to measurements, ran from the clean face for up to 100 cycles. Residues can go on building up for thousands, so even a growth that isn't marked as still changing may later fall, or stop. By-products never return, one with a metal, Si or B but no C or H leaves no faster than its vapour pressure in that functional allows (where it isn't also a reactant, and the calculated solids and 100 Pa of O2 can make it up; RPBE's is often many powers of ten above the others', and can give false etching), and the face keeps its structure. In a cycle, residues stay on top and block the face, and a solid that their chemical potentials favour is only noted. The precursor was also run by itself, on the steps that all its cycles on this face share, and once more with its metal's carbides, nitrides, oxides and phosphides free to grow and one atomic layer of the film within reach. Any carbon of its own can also become graphite, with no barrier, in a third such run, and in no other. In those three its own O, and its N except on a nitride, are crowded as its other fragments are. No other solid has a surface of its own, so the model can miss the growth of an oxide that ends a real window. The cycles ended sooner only where they repeated exactly, or were very slow to integrate. Any others are marked as still changing if their deposit varied by over 5% plus 0.005 atoms a nm² in the last 30, unless they swing. A swing's mean can depend on the time steps. The metal and each calculated compound of the film's two elements can grow, with no barrier to nucleation or to mixing, though a bare metal atom reaches a compound only through its pure solid, and one atomic layer of the earlier film can react in each cycle, or in the whole of a reactant's run by itself. Many windows rest on that depth. Si or B that nothing takes up stays adsorbed, so its dose limits itself by assumption. Bare foreign adatoms that are under 1e-20 a site name no solid, unless the face also holds islands of them, or bare carbon chains.", "crowding": "A fragment's binding weakens as in DFT's layers of it, or of one with the same two or more atoms other than H, and steeply beyond the densest, which a small cell can make too sharp for a large ligand. Any other, and NH3, is raised by the layer's spreading pressure times its van der Waals footprint, and if it's volatile by at most its binding. Any attraction in DFT's layers is left out, unless single atoms gather into islands. A gas with a calculated vapour pressure counts as volatile above 1e-4 Pa, a sharp switch that can itself start or stop the growth. Only this cycle's own layers lend their curves, so another cycle on this face may crowd the same fragment differently. A molecule that may lie on top of the layer takes almost no room, so one that evaporates slowly can pile up past a layer. A metal complex's saddle is raised as its reactants are, and any other by the mean of its two sides. There are no hydrogen bonds between unlike species, so NH3 and H2O are hindered too much. In 5678 of our rev-vdW-DF2 calculations of a fragment or a saddle in a layer of another, made after this rule was chosen, the mean rise was 0.52 eV, and 0.80 eV by this rule, whose mean error was 0.50 eV (77% of the rises' mean size). 40% of those layers were of O, CO, Cl or F, and 75% on pure metals. A full layer can jam, since a step's products need their whole size in it, which can give a false lack of growth. Growth can be very sensitive to those sizes: making one residue 7% smaller cut one cycle's a hundredfold, and giving fragments that differ only in H their own sizes, in place of one, moved some onsets by over 200 K, in several functionals alike. The model also assumes that H crowds only H, that bare metal atoms crowd only each other, that a co-reactant's own O, N, halogen, Si, B, Al or Zn species crowd only each other (but for O beside a halide or oxide precursor), and that all the rest crowd each other. In DFT's layers those groups do crowd each other. The assumption stands in for a real layer's defects and for reactions on top of it, so the groups' amounts can add up to more than a real face holds. One further run has a single group."}, "checks_against_measurements": ["This model missed our pass mark against published processes (70% of each outcome right, and temperatures within 50 K, better than guessing their median and 75% in order). So did an earlier version, whose cases guided its changes. It ran at its own doses, on flat faces, and is fitted to no case, but wasn't built blind to any. Growth counted, self-limited or not, at any temperature that the paper tried, unless one foreign solid stayed favoured. The figures are rev-vdW-DF2's. Its new cases are too few for a pass. Of 6 processes that grew the metal, it grew it in 3, but all of those are just old cases with one more dose. In 6 that grew an oxide or a nitride, it grew no metal, but nothing else either. For 7 precursors, its temperatures of decomposition were a mean 219 K from the published ones (42% of the absolute temperature; +162 K with its sign), or 120 K (23%; +40 K) if their carbon can become graphite, against 85 K for guessing their median. Many of the published ones are only upper bounds, and one is disputed. On the old cases, which are no test of the changes, it grew the metal in 19 of the 24 that did (RPBE in 4, and rev-vdW-DF2 in 2 if every adsorbate crowds every other), and wrongly in 3 of the 11 that didn't. It was off by 78 K (16%; +58 K) in 18 lowest reported temperatures of growth, against 47 K for guessing, and by 267 K (50%; +255 K) in 8 of decomposition, or 126 K (24%; +37 K) with graphite, against 86 K. Temperatures outside 50 to 650 °C count as those ends, and without graphite 9 of the 15 precursors didn't decompose below 650 °C. Most of the processes that grew the metal burn the ligands of Ru, Rh or Ir, and none confirms the model's growth from a chloride, or of a silicide or an aluminide.", "The model also missed our pass mark on published processes for Co, Cu, Ni, Pt, W and four nitrides, with no silicide or aluminide among them. They were listed beforehand, but the model was then changed after runs on closely related cycles, and a few weren't calculated. In rev-vdW-DF2 it grew the metal in 13 of 15 that did (7 if every adsorbate crowds every other, and 4 in RPBE), though two of those were only a Cu precursor's own decomposition. The count stayed at 13 until more of nitrogen's steps were added, which made it 14, but that came after these results had been seen, so the gain is no test. It grew the metal in just 2 of 12 more that had been set aside as poorer tests. It grew a conducting nitride in 2 of 10 that did, and only from 450 °C. Of 28 that gave an oxide, another nitride or nothing, it wrongly grew the conductor in 11 (4 with that crowding), and nothing in 14. With O₂ or O₃ as the only co-reactant, all 12 processes of Co, Cu, Ni and W really gave oxides, but it gave the metal in 7. It was off by a mean 122 K (23% of the absolute temperature; +89 K with its sign) in 11 lowest reported temperatures of growth, most of all on the nitrides, against 79 K for guessing their median. In 11 temperatures of decomposition, many only bounds and none on Cu or Ni, it was off by 264 K (51%; +264 K), or 135 K (26%; +84 K) with graphite, against 66 K. Those figures count as 650 °C the 2 that didn't grow below that, and the 7 that didn't decompose (1 with graphite).", "Against the tabulated enthalpies of 26 whole reactions of 12 precursors (halides, carbonyls and RuO₄), for each molecule of precursor, the mean absolute error was 1.57 eV (47% of the mean size) in rev-vdW-DF2, 1.59 (47%) in r²SCAN+rVV10, 1.94 (57%) in optB88-vdW and 1.76 (52%) in RPBE. Every one was too far uphill in every method, so the methods' spread doesn't show this error. VASP repeated three of them in all but RPBE, and was a further 0.05 to 0.36 eV uphill (2% to 13% of the error). In rev-vdW-DF2, 93 differences between them of over 0.3 eV (5.1 on average) were 15% off, and 95% had the right sign. So rev-vdW-DF2 missed our pass mark (0.5 eV and 15%). For 3 that burn two precursors' ligands, the mean absolute error was 5.53 eV (8.9% of the mean size) in rev-vdW-DF2, 4.46 (7.1%) in r²SCAN+rVV10, 5.67 (9.1%) in optB88-vdW and 4.88 (7.8%) in RPBE. So rev-vdW-DF2 missed our pass mark (the same).", "Against 15 barriers of small molecules on Ru, Rh, Ir and NiAl, derived from measurements (three are those of functionals that match molecular beams, one of them RPBE), the mean absolute error was 0.41 eV (46% of the mean size) in rev-vdW-DF2, 0.50 (55%) in r²SCAN+rVV10, 0.35 (39%) in optB88-vdW and 0.16 (18%) in RPBE. On average rev-vdW-DF2 put the 7 from the gas 0.56 eV (77%) too low, the 5 splittings on the surface 0.29 eV (31%) too low and the 3 recombinations 0.28 eV (22%) too high. In rev-vdW-DF2, 29 differences between them of over 0.2 eV (0.87 on average) were 58% off, and 86% had the right sign. So rev-vdW-DF2 missed our pass mark (0.2 eV and 25%, with differences under 50% off and 85% right in sign). RPBE met it. Trends between faces are barely tested. No measured case had a halogen, a precursor or a large ligand, or was on Mo or a silicide.", "Against 9 binding energies of H, O and small molecules on Ru, Rh and Ir, derived from measurements, the mean absolute error was 0.33 eV (29% of the mean size) in rev-vdW-DF2, 0.49 (43%) in r²SCAN+rVV10, 0.33 (29%) in optB88-vdW and 0.29 (25%) in RPBE. In rev-vdW-DF2, all of them were too strong. RPBE's error is mostly that of NH₃ and two alkanes, which it binds too weakly or not at all. In rev-vdW-DF2, 7 differences between them of over 0.2 eV (0.61 on average) were 25% off, and 100% had the right sign. So rev-vdW-DF2 missed our pass mark (0.2 eV and 25%, with differences under 50% off and 85% right in sign). Trends between faces are barely tested. No measured case had a halogen, a precursor or a large ligand, or was on Mo or a compound."], "this_network": {"fragments": 25, "steps": {"with a saddle": 24, "with no saddle on their lowest proposed path": 3, "with an estimated top": 6, "dropped, since a fragment of theirs falls apart by itself": 1}, "layers": 7}, "how_steps_are_given": "Each functional's list is the reaction energy and the barrier (electronic, in eV), and log10 of the rate constant per second at 200, 300 and 400 °C. All are for the bare face, and count from reactants that lie apart, so crowding changes them. A rate is the constant times each reactant's coverage, and a landing's is for one site at its dose's pressure. The bonds and the prefactor are rev-vdW-DF2's, and the prefactor goes with the electronic barrier at 300 °C. The lists of fastest steps rank only scissions, chosen transfers and desorption, and not additions or most other reverse steps, which may be faster.", "cycle": {"simulation": "rev-vdW-DF2's at 400 °C", "outcome": "etching; a dose converts or removes nearly all of the main solid within reach, so the amounts may depend on that assumed depth", "route": "A closed route for one unit of film, which doesn't run at any useful rate. It's pieced together from the commonest steps in any of that simulation's cycles, with a preference for taking up a co-reactant and for ordinary by-products.", "net": {"reaction": "5 TiCl4(g) + 3 SiCl4(g) + 16 H2(g) → Ti5Si3(s) + 32 HCl(g)", "electronic energy, and free energy at 200, 300 and 400 °C with each gas at 1 bar, in eV": {"rev-vdW-DF2": [26.65, 20.83, 19.6, 18.38], "r²SCAN+rVV10": [28.0, 22.19, 20.95, 19.73], "optB88-vdW": [28.8, 22.99, 21.75, 20.54], "RPBE": [25.54, 19.73, 18.49, 17.28]}, "agreement": "The functionals agree on the sign at 300 °C, where they differ by up to 3.26 eV, or 16% of its mean size.", "by_other_methods": {"about": "Enthalpy at 298 K, partly from measurement. The gases and the solid's free atoms are in each method, in Gaussians, with rev-vdW-DF2's vibrations. The atoms condense by their elements' measured enthalpies of sublimation (CRC Handbook, 2000), and a compound forms from its elements in rev-vdW-DF2. It has no spin–orbit coupling, whose lowering of a heavy atom would put deposition further downhill. No rate or simulation uses it. Against the tabulated enthalpies of 12 reductions of gaseous halides and oxides by H₂, the mean absolute error was 0.46 eV (20% of the mean size) in ωB97M-V, 0.55 (23%) in ωB97M(2) and 0.35 (15%) in CCSD(T). So ωB97M-V missed our pass mark (0.5 eV and 15%). On the 26 reactions by which the slabs' methods were checked, the mean absolute error was 0.72 eV (21% of the mean size) in ωB97M-V, 0.85 (25%) in ωB97M(2) and 0.32 (9.4%) in CCSD(T). On the 3 that burn ligands, the mean absolute error was 1.68 eV (2.7% of the mean size) in ωB97M-V, 1.68 (2.7%) in ωB97M(2) and 0.32 (2.1%) in CCSD(T) (on the 1 that gave a value). No scored case had Rh or Ir.", "enthalpy_at_25_°C_eV": {"CCSD(T)": 23.4, "ωB97M-V": 21.2, "ωB97M(2)": 23.13}}}, "doses": [{"dose": "TiCl4", "sum": "5 TiCl4(g) + 3 SiCl3* → Ti5Si3(s) + 29 Cl*", "steps": [{"step": "TiCl4(g) → TiCl4*", "times": "5", "rev-vdW-DF2": [-2.75, 0.0, 3.8, 3.7, 3.7], "r²SCAN+rVV10": [-2.92, 0.0, 3.8, 3.7, 3.7], "optB88-vdW": [-2.77, 0.0, 3.8, 3.7, 3.7], "RPBE": [-1.37, 0.0, 3.8, 3.7, 3.7]}, {"step": "TiCl4* → TiCl3* + Cl*, with no saddle by assumption", "times": "5", "note": "Many starts of TiCl4* fell apart as they relaxed on the learned potential PET-MAD, so the simulation lets it split and rejoin with no saddle, beside any path that has one. DFT didn't test that.", "reaction_energy_eV": {"rev-vdW-DF2": -2.29, "r²SCAN+rVV10": -2.37, "optB88-vdW": -2.17, "RPBE": -1.97}}, {"step": "SiCl3* → SiCl2* + Cl*", "times": "3", "rev-vdW-DF2": [-1.49, 0.63, 6.4, 7.5, 8.3], "r²SCAN+rVV10": [-1.47, 0.8, 4.5, 6.0, 7.0], "optB88-vdW": [-1.48, 0.59, 6.8, 7.8, 8.6], "RPBE": [-1.27, 0.67, 5.9, 7.2, 8.0], "bonds_at_the_saddle": "Si–Cl 3.09 Å", "log10_prefactor": 13.0}, {"step": "TiCl3* → TiCl2* + Cl*", "times": "5", "rev-vdW-DF2": [-0.57, 0.37, 8.7, 9.4, 9.8], "r²SCAN+rVV10": [-0.56, 0.42, 8.2, 8.9, 9.5], "optB88-vdW": [-0.53, 0.37, 8.7, 9.4, 9.8], "RPBE": [-0.45, 0.43, 8.0, 8.8, 9.4], "bonds_at_the_saddle": "Ti–Cl 2.91 Å", "log10_prefactor": 12.6}, {"step": "TiCl2* → TiCl* + Cl*", "times": "5", "rev-vdW-DF2": [-0.51, 0.35, 9.0, 9.6, 10.1], "r²SCAN+rVV10": [-0.51, 0.39, 8.6, 9.3, 9.8], "optB88-vdW": [-0.47, 0.33, 9.1, 9.7, 10.2], "RPBE": [-0.37, 0.38, 8.7, 9.4, 9.8], "bonds_at_the_saddle": "Ti–Cl 2.83 Å", "log10_prefactor": 12.7}, {"step": "SiCl2* → SiCl* + Cl*", "times": "3", "rev-vdW-DF2": [-0.86, 0.64, 6.3, 7.5, 8.3], "r²SCAN+rVV10": [-0.87, 0.63, 6.3, 7.5, 8.3], "optB88-vdW": [-0.82, 0.59, 6.7, 7.8, 8.6], "RPBE": [-0.66, 0.44, 8.3, 9.1, 9.7], "bonds_at_the_saddle": "Si–Cl 3.13 Å", "log10_prefactor": 13.1}, {"step": "SiCl* → Cl* + Si*", "times": "3", "rev-vdW-DF2": [-1.47, 0.06, 11.9, 12.0, 12.0], "r²SCAN+rVV10": [-1.6, 0.08, 11.6, 11.8, 11.9], "optB88-vdW": [-1.46, 0.03, 12.1, 12.2, 12.2], "RPBE": [-1.27, 0.06, 11.9, 12.0, 12.0], "bonds_at_the_saddle": "Si–Cl 2.59 Å", "log10_prefactor": 12.5}, {"step": "TiCl* → Ti* + Cl*", "times": "5", "rev-vdW-DF2": [-0.4, 0.46, 7.8, 8.6, 9.2], "r²SCAN+rVV10": [-0.39, 0.51, 7.3, 8.2, 8.9], "optB88-vdW": [-0.36, 0.46, 7.8, 8.6, 9.2], "RPBE": [-0.2, 0.54, 7.0, 8.0, 8.7], "bonds_at_the_saddle": "Ti–Cl 2.94 Å", "log10_prefactor": 12.7}, {"step": "Ti* → Ti(s)", "times": "5", "reaction_energy_eV": {"rev-vdW-DF2": 0.0, "r²SCAN+rVV10": -0.03, "optB88-vdW": -0.03, "RPBE": 0.03}}, {"step": "5/4 Ti(s) + Si* → 1/4 Ti5Si4(s)", "times": "4", "reaction_energy_eV": {"rev-vdW-DF2": -1.54, "r²SCAN+rVV10": -1.71, "optB88-vdW": -1.47, "RPBE": -1.63}}, {"step": "Ti5Si4(s) → Ti5Si3(s) + Si*", "reaction_energy_eV": {"rev-vdW-DF2": 0.73, "r²SCAN+rVV10": 0.78, "optB88-vdW": 0.71, "RPBE": 0.79}}]}, {"dose": "SiCl4", "sum": "3 SiCl4(g) → 3 SiCl3* + 3 Cl*", "steps": [{"step": "SiCl4(g) → SiCl4*", "times": "3", "rev-vdW-DF2": [-2.35, 0.0, 4.8, 4.8, 4.7], "r²SCAN+rVV10": [-2.31, 0.0, 4.8, 4.8, 4.7], "optB88-vdW": [-2.35, 0.0, 4.8, 4.8, 4.7], "RPBE": [-0.93, 0.0, 4.8, 4.8, 4.7]}, {"step": "SiCl4* → SiCl3* + Cl*", "times": "3", "rev-vdW-DF2": [-2.46, 0.02, 12.2, 12.2, 12.3], "r²SCAN+rVV10": [-2.62, 0.03, 12.1, 12.1, 12.1], "optB88-vdW": [-2.39, 0.0, 12.3, 12.3, 12.3], "RPBE": [-2.21, 0.0, 12.3, 12.3, 12.3], "bonds_at_the_saddle": "Cl–Si 2.79 Å", "log10_prefactor": 12.4}]}, {"dose": "H2", "sum": "16 H2(g) + 32 Cl* → 32 HCl(g)", "steps": [{"step": "H2(g) → H2*", "times": "16", "rev-vdW-DF2": [-0.38, 0.0, 5.8, 5.7, 5.7], "r²SCAN+rVV10": [-0.42, 0.0, 5.8, 5.7, 5.7], "optB88-vdW": [-0.36, 0.0, 5.8, 5.7, 5.7], "RPBE": [-0.17, 0.0, 5.6, 5.5, 5.4]}, {"step": "H2* + Cl* → HCl* + H*", "times": "32", "note": "Its top isn't a converged saddle, but is held where a learned potential's was.", "rev-vdW-DF2": [1.39, 1.59, -3.3, -0.6, 1.4], "r²SCAN+rVV10": [1.4, 1.61, -3.5, -0.7, 1.2], "optB88-vdW": [1.4, 1.6, -3.5, -0.7, 1.3], "RPBE": [1.17, 1.42, -1.5, 1.0, 2.7], "log10_prefactor": 13.4}, {"step": "HCl* → HCl(g)", "times": "32", "rev-vdW-DF2": [0.48, 0.48, 9.7, 10.4, 10.9], "r²SCAN+rVV10": [0.53, 0.53, 9.2, 10.0, 10.6], "optB88-vdW": [0.49, 0.49, 9.6, 10.4, 10.9], "RPBE": [0.08, 0.08, 13.0, 13.1, 13.1], "log10_prefactor": 14.7}, {"step": "2 H* → H2*", "times": "16", "rev-vdW-DF2": [2.3, 2.41, -12.1, -7.6, -4.4], "r²SCAN+rVV10": [2.49, 2.59, -14.1, -9.2, -5.8], "optB88-vdW": [2.28, 2.4, -12.1, -7.5, -4.4], "RPBE": [2.16, 2.29, -10.9, -6.5, -3.5], "bonds_at_the_saddle": "H–H 0.84 Å", "log10_prefactor": 13.6}]}]}, "competing_reactions": {"fastest_steps_of_each_reactant_and_ligand": {"TiCl4*": [{"step": "TiCl4* → TiCl3* + Cl*", "rev-vdW-DF2": [-2.29, 0.05, 12.1, 12.1, 12.2], "r²SCAN+rVV10": [-2.37, 0.09, 11.6, 11.8, 11.9], "optB88-vdW": [-2.17, 0.1, 11.5, 11.6, 11.8], "RPBE": [-1.97, 0.12, 11.3, 11.6, 11.7], "bonds_at_the_saddle": "Ti–Cl 2.54 Å", "log10_prefactor": 12.6}, {"step": "TiCl4* + Si* → TiCl3* + SiCl*", "note": "Its top isn't a converged saddle, but is held where a learned potential's was.", "rev-vdW-DF2": [-0.82, 0.6, 6.6, 7.7, 8.5], "r²SCAN+rVV10": [-0.77, 0.75, 5.0, 6.4, 7.3], "optB88-vdW": [-0.72, 0.67, 5.8, 7.1, 8.0], "RPBE": [-0.7, 0.71, 5.5, 6.8, 7.7], "log10_prefactor": 13.0}, {"step": "TiCl4* → TiCl4(g)", "rev-vdW-DF2": [2.75, 2.75, -11.5, -6.6, -3.2], "r²SCAN+rVV10": [2.92, 2.92, -13.4, -8.1, -4.5], "optB88-vdW": [2.77, 2.77, -11.8, -6.8, -3.4], "RPBE": [1.37, 1.37, 3.1, 5.5, 7.1], "log10_prefactor": 17.6}], "SiCl4*": [{"step": "SiCl4* → SiCl3* + Cl*", "values": "as above"}, {"step": "SiCl4* → SiCl4(g)", "rev-vdW-DF2": [2.35, 2.35, -8.3, -4.1, -1.2], "r²SCAN+rVV10": [2.31, 2.31, -7.9, -3.8, -0.9], "optB88-vdW": [2.35, 2.35, -8.2, -4.1, -1.1], "RPBE": [0.93, 0.93, 6.8, 8.4, 9.4], "log10_prefactor": 16.6}], "H2*": [{"step": "H2* → 2 H*", "rev-vdW-DF2": [-2.3, 0.1, 11.6, 11.7, 11.8], "r²SCAN+rVV10": [-2.49, 0.1, 11.6, 11.8, 11.9], "optB88-vdW": [-2.28, 0.12, 11.4, 11.6, 11.7], "RPBE": [-2.16, 0.12, 11.4, 11.6, 11.7], "bonds_at_the_saddle": "H–H 0.84 Å", "log10_prefactor": 12.7}, {"step": "H2* → H2(g)", "rev-vdW-DF2": [0.38, 0.38, 10.9, 11.4, 11.8], "r²SCAN+rVV10": [0.42, 0.42, 10.5, 11.1, 11.5], "optB88-vdW": [0.36, 0.36, 11.2, 11.7, 12.0], "RPBE": [0.17, 0.17, 13.0, 13.1, 13.1], "log10_prefactor": 14.8}, {"step": "H2* + Cl* → HCl* + H*", "values": "as above"}]}, "the_precursor_alone": {"about": "One dose and purge of the precursor on the clean face at 400 °C, in rev-vdW-DF2's simulation.", "gases_given_off_less_taken_up_per_nm2": {"TiCl3(g)": 21, "TiCl4(g)": -18}, "left_on_each_nm2": {"TiCl3*": 2.9, "SiCl2*": 1.3, "Si*": 0.49, "Cl*": 0.051}, "doubt": "For its gases to leave at 400 °C, the model's crowding has to weaken their binding: TiCl3's by at least 1.8 eV. On a real face they may stay, or react in another way.", "one_of_its_routes": "1/21 Ti5Si3(s) + TiCl4(g) → 26/21 TiCl3(g) + 1/7 SiCl2*", "steps": [{"step": "TiCl4(g) → TiCl4*", "values": "as above"}, {"step": "TiCl4* → TiCl3* + Cl*, with no saddle by assumption", "values": "as above"}, {"step": "TiCl3* → TiCl3(g)", "times": "26/21", "rev-vdW-DF2": [4.34, 4.34, -27.5, -19.6, -14.1], "r²SCAN+rVV10": [4.35, 4.35, -27.6, -19.7, -14.2], "optB88-vdW": [4.25, 4.25, -26.5, -18.8, -13.4], "RPBE": [2.93, 2.93, -12.5, -7.3, -3.6], "log10_prefactor": 18.5}, {"step": "TiCl2* + Cl* → TiCl3*", "times": "5/21", "rev-vdW-DF2": [0.57, 0.94, 3.1, 4.8, 6.0], "r²SCAN+rVV10": [0.56, 0.98, 2.7, 4.5, 5.8], "optB88-vdW": [0.53, 0.9, 3.5, 5.2, 6.4], "RPBE": [0.45, 0.88, 3.7, 5.4, 6.5], "bonds_at_the_saddle": "Ti–Cl 2.91 Å", "log10_prefactor": 13.1}, {"step": "SiCl* + Cl* → SiCl2*", "times": "1/7", "rev-vdW-DF2": [0.86, 1.5, -3.2, -0.4, 1.5], "r²SCAN+rVV10": [0.87, 1.5, -3.3, -0.5, 1.5], "optB88-vdW": [0.82, 1.42, -2.3, 0.3, 2.1], "RPBE": [0.66, 1.11, 0.9, 3.0, 4.5], "bonds_at_the_saddle": "Si–Cl 3.13 Å", "log10_prefactor": 12.7}, {"step": "1/2 TiSi2(s) → 1/2 Ti(s) + Si*", "times": "10/21", "reaction_energy_eV": {"rev-vdW-DF2": 0.57, "r²SCAN+rVV10": 0.64, "optB88-vdW": 0.48, "RPBE": 0.68}}, {"step": "Ti(s) → Ti*", "times": "5/21", "reaction_energy_eV": {"rev-vdW-DF2": 0.0, "r²SCAN+rVV10": 0.03, "optB88-vdW": 0.03, "RPBE": -0.03}}, {"step": "Ti* + Cl* → TiCl*", "times": "5/21", "rev-vdW-DF2": [0.4, 0.86, 4.0, 5.6, 6.7], "r²SCAN+rVV10": [0.39, 0.9, 3.6, 5.3, 6.5], "optB88-vdW": [0.36, 0.82, 4.5, 6.0, 7.1], "RPBE": [0.2, 0.74, 5.3, 6.7, 7.6], "bonds_at_the_saddle": "Ti–Cl 2.94 Å", "log10_prefactor": 13.2}, {"step": "TiCl* + Cl* → TiCl2*", "times": "5/21", "rev-vdW-DF2": [0.51, 0.85, 4.0, 5.6, 6.7], "r²SCAN+rVV10": [0.51, 0.89, 3.6, 5.3, 6.4], "optB88-vdW": [0.47, 0.8, 4.6, 6.1, 7.1], "RPBE": [0.37, 0.74, 5.2, 6.6, 7.5], "bonds_at_the_saddle": "Ti–Cl 2.83 Å", "log10_prefactor": 13.1}, {"step": "Cl* + Si* → SiCl*", "times": "1/7", "rev-vdW-DF2": [1.47, 1.53, -2.9, -0.1, 1.9], "r²SCAN+rVV10": [1.6, 1.68, -4.5, -1.4, 0.8], "optB88-vdW": [1.46, 1.49, -2.5, 0.3, 2.2], "RPBE": [1.27, 1.33, -0.8, 1.6, 3.4], "bonds_at_the_saddle": "Si–Cl 2.59 Å", "log10_prefactor": 13.3}, {"step": "1/7 Ti5Si3(s) + Si* → 5/7 TiSi2(s)", "times": "1/3", "reaction_energy_eV": {"rev-vdW-DF2": -0.04, "r²SCAN+rVV10": -0.05, "optB88-vdW": 0.05, "RPBE": -0.16}}]}, "by_thermodynamics": {"about": "Each reactant's most favourable overall reaction by itself or with the film, whatever its rate, among the calculated solids and this network's gases, by rev-vdW-DF2's free energy at 300 °C.", "TiCl4": {"reaction": "4/5 Ti5Si3(s) + TiCl4(g) → 3/5 Ti5Si4(s) + 2 TiCl2(s)", "electronic energy, and free energy at 200, 300 and 400 °C with each gas at 1 bar, in eV": {"rev-vdW-DF2": [-1.48, -0.27, -0.03, 0.2], "r²SCAN+rVV10": [-1.61, -0.4, -0.16, 0.07], "optB88-vdW": [-1.72, -0.5, -0.27, -0.03], "RPBE": [0.61, 1.83, 2.06, 2.3]}, "agreement": "The functionals disagree on the sign at 300 °C, where they differ by up to 2.33 eV, or 370% of its mean size."}, "SiCl4": {"reaction": "13/5 Ti5Si3(s) + SiCl4(g) → 11/5 Ti5Si4(s) + 2 TiCl2(s)", "electronic energy, and free energy at 200, 300 and 400 °C with each gas at 1 bar, in eV": {"rev-vdW-DF2": [-3.68, -2.5, -2.27, -2.05], "r²SCAN+rVV10": [-3.76, -2.58, -2.35, -2.12], "optB88-vdW": [-3.99, -2.81, -2.58, -2.36], "RPBE": [-1.51, -0.33, -0.11, 0.12]}, "agreement": "The functionals agree on the sign at 300 °C, where they differ by up to 2.47 eV, or 135% of its mean size."}, "H2": "none"}, "decomposition_in_the_gas": {"method": "Single points in Gaussian bases in our DFT code, on PBE0-D3(BJ) structures, for the single steps that a search with the learned potential OrbMol-v2 found likeliest. Saddles have transition-state theory's rates, and bonds that break without one a ceiling, from rejoining at every collision. The rates are for 10 Pa of the vapour in 100 Pa of N2, and are forward ones alone, so less is lost where the products rejoin. Surfaces, chains and routes of several steps aren't counted, and can be far faster. Against 5 measured rates of silanes' and aluminium alkyls' eliminations at high pressure, the rates were off by a mean factor of 18.1 in ωB97M-V, 19.8 in PBE0-D3(BJ) and 86.0 in r²SCAN-D4. As free-energy barriers, in ωB97M-V, 8 differences between them of over 0.2 eV (0.68 on average) were 29% off, and 100% had the right sign. So ωB97M-V missed our pass mark (tenfold, with differences under 50% off and 85% right in sign). No transition metal's rate was checked, nor the slowing at low pressure. These rates aren't in the simulation.", "TiCl4": {"fastest_at_400_°C": "TiCl4 → TiCl3 + Cl", "log10 of a ceiling on the calculated channels' forward rate per second at 200, 300 and 400 °C": {"ωB97M-V": [-22.1, -15.8, -11.4], "PBE0-D3(BJ)": [-23.9, -17.2, -12.6], "r²SCAN-D4": [-27.6, -20.2, -15.1], "ωB97M(2)": [-24.8, -17.9, -13.2], "CCSD(T)": [-24.4, -17.6, -13.0]}}, "SiCl4": {"fastest_at_400_°C": "SiCl4 → SiCl3 + Cl", "log10 of a ceiling on the calculated channels' forward rate per second at 200, 300 and 400 °C": {"ωB97M-V": [-33.7, -25.2, -19.3], "PBE0-D3(BJ)": [-31.8, -23.6, -18.0], "r²SCAN-D4": [-31.6, -23.5, -17.9], "ωB97M(2)": [-33.3, -24.9, -19.1], "CCSD(T)": [-32.7, -24.4, -18.6]}}, "H2": {"fastest_at_400_°C": "H2 → 2 H", "log10 of a ceiling on the calculated channels' forward rate per second at 200, 300 and 400 °C": {"ωB97M-V": [-39.8, -31.6, -25.8], "PBE0-D3(BJ)": [-38.0, -30.1, -24.5], "r²SCAN-D4": [-39.4, -31.3, -25.6], "ωB97M(2)": [-39.8, -31.6, -25.8], "CCSD(T)": [-40.2, -31.9, -26.1]}}}}, "simulated_growth": {"about": "Simulated every 25 °C. Growth is the metal's atoms a nm² in the last cycle, and counts from 0.15. It's unlimited, as in chemical vapour deposition, if it's over 30 or if a dose of the precursor by itself still deposits over a quarter as much after 200 to 1,900 s of it, on the shared steps, which lack any traps or routes that this cycle's add. That deposit may then still be changing, by tenfold or more. What one reactant deposits otherwise is named at about that share, and etching is a net loss of the metal. Such rates assume an endless supply of gas. Self-limited growth needn't be saturated, since the cycle may clear the residues that stop a reactant by itself. A window is where growth is self-limited, the metal's share of the deposit is within 9 at.% of the film's, the precursor doesn't go on depositing with its residues, and no foreign solid is named. One is named only if it's favoured at the end of every dose (in unlimited growth, of the precursor's), among the elements and the incomplete set of compounds, nearly all binary, that were calculated. The face also has to hold over one atom a nm² of each of its foreign elements, even if only in whole ligands, so a solid may be favoured within a window too. Of several, the one that gains most for each of its atoms is named, though another may be more stable. Where the cycles swing, and no solid passes that test in all of them, one that passes it in over half of them is named. All four functionals put every checked deposition from a halide, a carbonyl or RuO4 too far uphill, by about half of its enthalpy's mean size, so a lack of growth, or etching, may be false even where they agree.", "doubt": "In rev-vdW-DF2 at 325 to 400 °C a dose converts or removes nearly all of the main solid in the one layer within reach, so with a deeper reach it might go on.", "rev-vdW-DF2": {"outcomes": {"50 to 100 °C": "no growth of Ti5Si3", "125 °C": "no growth of Ti5Si3, with solid TiCl3 favoured", "150 to 175 °C": "no growth of Ti5Si3", "200 to 300 °C": "etching", "325 to 650 °C": "etching; a dose converts or removes nearly all of the main solid within reach, so the amounts may depend on that assumed depth"}, "°C": [100, 150, 200, 250, 300, 350, 400], "Ti in a cycle": [0, 0, -0.19, -0.52, -9.4, -9.4], "Si in a cycle": [0, 0, -0.11, -0.31, -1.1, -5.6, -5.6], "Ti from the precursor alone": [0, 0, 0, -0.013, -0.02, "etches all within reach", "etches all within reach"], "still_changing_in_the_last_cycle": "150 °C", "at_175_°C_where_the_cycles_give_no_growth": {"left_on_each_nm2": {"Cl*": 3.7, "H*": 3.2, "SiCl3*": 2.4, "SiCl2*": 0.92}}}, "r²SCAN+rVV10": {"outcomes": {"50 to 150 °C": "no growth of Ti5Si3, with solid TiCl3 favoured", "175 to 225 °C": "no growth of Ti5Si3", "250 to 400 °C": "etching", "425 to 625 °C": "etching; a dose converts or removes nearly all of the main solid within reach, so the amounts may depend on that assumed depth", "650 °C": "the equations couldn't be integrated"}, "°C": [100, 150, 200, 250, 300, 350, 400], "Ti in a cycle": [0, 0, -0.043, -0.24, -0.46, -0.72, -2.3], "Si in a cycle": [0, 0, -0.026, -0.15, -0.28, -0.43], "Ti from the precursor alone": [0, 0, 0, -0.02, -0.042, "etches all within reach", "etches all within reach"], "still_changing_in_the_last_cycle": "175 °C"}, "optB88-vdW": {"outcomes": {"50 to 175 °C": "no growth of Ti5Si3, with solid TiCl3 favoured", "200 to 275 °C": "etching", "300 to 650 °C": "etching; a dose converts or removes nearly all of the main solid within reach, so the amounts may depend on that assumed depth"}, "°C": [100, 150, 200, 250, 300, 350, 400], "Ti in a cycle": [0, -0.017, -0.18, -0.89, -4.7, -9.4, -9.4], "Si in a cycle": [0, -0.01, -0.11, -0.54, -5.6, -5.6], "Ti from the precursor alone": [0, 0, 0, -0.046, -0.039, "etches all within reach", "etches all within reach"], "at_175_°C_where_the_cycles_give_no_growth": {"left_on_each_nm2": {"Cl*": 4.8, "H*": 2.9, "SiCl2*": 1.8, "SiCl3*": 1.7}}}, "RPBE": {"outcomes": {"50 to 225 °C": "no growth of Ti5Si3", "250 to 300 °C": "etching", "325 to 650 °C": "etching; a dose converts or removes nearly all of the main solid within reach, so the amounts may depend on that assumed depth"}, "°C": [100, 150, 200, 250, 300, 350, 400], "Ti in a cycle": [0, -0.0059, -0.049, -0.42, -4.3, -9.4, -9.4], "Si in a cycle": [0, 0, -0.03, -0.25, -2.6, -5.6, -5.6], "Ti from the precursor alone": [0, 0, -0.03, "etches all within reach", "etches all within reach", "etches all within reach", "etches all within reach"], "still_changing_in_the_last_cycle": "175 °C", "at_225_°C_where_the_cycles_give_no_growth": {"left_on_each_nm2": {"Si*": 5.5, "SiCl2*": 2.4, "H*": 2.2}}}, "rev-vdW-DF2, if every adsorbate crowds every other": {"50 to 250 °C": "no growth of Ti5Si3, with solid TiCl3 favoured", "275 to 325 °C": "etching", "350 to 650 °C": "etching; a dose converts or removes nearly all of the main solid within reach, so the amounts may depend on that assumed depth"}, "rev-vdW-DF2, if a metal atom can join or leave the film with one halogen, as at a kink": {"50 to 175 °C": "no growth of Ti5Si3", "200 to 300 °C": "etching", "325 to 650 °C": "etching; a dose converts or removes nearly all of the main solid within reach, so the amounts may depend on that assumed depth"}}, "one_simulated_cycle": {"about": "Cycle 4 of rev-vdW-DF2's simulation at 400 °C, on each nm². Only the largest amounts are given.", "doses": [{"dose": "TiCl4", "gases_given_off_less_taken_up": {"TiCl3(g)": 6.5, "TiCl4(g)": -4.7}, "left_after_its_purge": {"SiCl2*": 2.9, "TiCl3*": 2.9, "H*": 2.1, "Si*": 1.1, "Cl*": 0.089}, "change_in_solids": {"TiSi(s)": 4.0, "Ti5Si3(s)": -1.9, "Ti5Si4(s)": 0.14, "TiSi2(s)": 0.046}}, {"dose": "SiCl4", "gases_given_off_less_taken_up": {"SiCl2(g)": 27, "SiCl4(g)": -21, "TiCl4(g)": 7.6, "SiHCl3(g)": 0.043}, "left_after_its_purge": {"Cl*": 6.1, "SiCl3*": 3.2, "H*": 2.1}, "change_in_solids": {"TiSi(s)": -4.0, "Ti5Si4(s)": -0.14, "TiSi2(s)": -0.046}}, {"dose": "H2", "gases_given_off_less_taken_up": {"HCl(g)": 0.16, "H2(g)": -0.11, "SiCl4(g)": 0.087}, "left_after_its_purge": {"Cl*": 5.9, "SiCl3*": 3.1, "H*": 2.1}, "change_in_solids": {}}]}, "simulated_window_up_to_400_°C": {"rev-vdW-DF2": "none", "r²SCAN+rVV10": "none", "optB88-vdW": "none", "RPBE": "none", "agreement": "No functional has one.", "rev-vdW-DF2, if every adsorbate crowds every other": "none", "rev-vdW-DF2, if a metal atom can join or leave the film with one halogen, as at a kink": "none"}}